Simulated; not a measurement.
{"formula": "SrGe2As2", "space_group": "P4_2mc", "property": "relaxed structure and formation energy", "method": {"name": "r²SCAN+rVV10", "program": "dft"}, "notes": ["A learned potential took the relaxation's first steps, and DFT finished it. No distortion of lower symmetry was looked for, except any that an order of spins or orbitals brings, so the crystal may be unstable against one.", "The hull is built from a list of measured and predicted phases of these elements, in the same method. Most of those were relaxed by a learned potential and then loosely by DFT, which in a few left the potential's cell as it was.", "A label such as Sr1 counts that element's sites, in the structure's order."], "caution": "Some of these results are doubtful; see the notes after them.", "structure": {"cell": {"a": 7.699, "c": 8.442}, "sites": [["Sr", "2a", 0, 0, 0], ["Sr", "2c", 0, 0.5, 0.0228], ["Ge", "4e", 0.1624, 0.5, 0.6095], ["Ge", "4e", 0.3331, 0.5, 0.365], ["As", "8f", 0.2264, 0.239, 0.7567]], "relaxed_in": "r²SCAN+rVV10", "before_relaxation": {"source": "a guess, made by putting other elements into another crystal's structure, and relaxing or resizing it with learned potentials", "space_group": "P4_2mc", "cell": {"a": 7.735, "c": 8.49}, "sites": [["Sr", "2a", 0, 0, 0], ["Sr", "2c", 0, 0.5, 0.0188], ["Ge", "4e", 0.1621, 0.5, 0.6093], ["Ge", "4e", 0.3324, 0.5, 0.3649], ["As", "8f", 0.2268, 0.2398, 0.7551]]}}, "values": {"formation_energy_eV_per_atom": -0.567, "energy_above_hull_meV_per_atom": 28, "cohesive_energy_eV_per_atom": 3.8, "band_gap_eV": 0.22, "gap_is_direct": false, "least_direct_gap_eV": 0.42, "density_g_per_cm3": 5.08, "volume_Å3_per_atom": 25.02, "magnetic_order": "none", "dimensions_of_bonding": 3, "is_polar": true, "nearest_neighbours_Å": {"Ge–As": 2.41, "Sr–As": 3.26}, "neighbours": {"Sr1": "8 As (4 at 3.26 and 4 at 3.33 Å) [SrAs₈ cube]", "Sr2": "8 As (4 at 3.42 and 4 at 3.48 Å) [SrAs₈ cube]", "Ge1": "2 As at 2.41 Å and 2 Ge at 2.45 and 2.50 Å", "Ge2": "2 As at 2.41 Å and 2 Ge at 2.45 and 2.57 Å", "As": "2 Ge at 2.41 Å (97° apart) and 4 Sr at 3.26 to 3.48 Å"}, "shortest_distances_of_other_pairs_Å": {"Sr–Ge": 3.71, "Sr–Sr": 3.85}, "lowest_mixture_of_other_formulas": [{"formula": "Sr3Ge2As4", "space_group": "P2_1/c", "share_of_atoms": 0.6, "formation_energy_eV_per_atom": -0.968, "structure_is_from": "the Materials Project"}, {"formula": "GeAs", "space_group": "C2/m", "share_of_atoms": 0.267, "formation_energy_eV_per_atom": -0.056, "structure_is_from": "the Materials Project"}, {"formula": "Ge", "share_of_atoms": 0.133}], "energy_above_that_mixture_meV_per_atom": 28}, "notes_on_the_results": {"notes": ["With a gap as narrow as this crystal's, r²SCAN+rVV10 can put the wrong valley lowest, as it does in Ge.", "Through its 8 As, Sr1 shares faces with 4 Sr, and edges with 4 Sr. Through its 8 As, Sr2 shares faces with 2 Sr, edges with 4 Sr, and corners with 8 Sr. That count leaves out Ge.", "The formation energy is relative to fcc Sr (ferromagnetic in r²SCAN+rVV10, unlike the real metal; the moments lower that metal by about 8 meV per Sr atom), diamond Ge and grey As.", "Learned potentials relaxed some other structures of this formula and put them higher, and DFT didn't calculate them. The nearest is in space group R-3m, and is estimated to lie about 85 meV per atom higher.", "The relaxed crystal is itself among the listed phases, one built by analogy with a form of BaGe₂As₂.", "No moments survive from a start with parallel spins.", "The band gap is indirect, from Γ to a point near k = (0.33, 0, 0). At their nearest, the two edges' k-points lie 0.27 Å⁻¹ apart. The least direct gap lies at Γ. Here k is in the reciprocal axes of the conventional cell.", "In r²SCAN+rVV10, a gap as narrow as this crystal's is often half the real one, or less."], "on_the_method": {"known_error": "On compounds with a large volume per atom in our tests, it missed measured formation enthalpies by 0.06 eV per atom and volumes by 1.7% on average. Its competing phases and elements may have used any of our builds. Put on one zero, their energies agreed within 0.13 meV per atom in nine of ten, but about one magnetic run in fifty ended in another state."}}, "run_times": {"relaxation_and_ground_state": ["The learned potential PET-MAD, first guess at the structure, which DFT may not use (20 atoms): 14 s on 4 vCPUs (AMD EPYC).", "r²SCAN+rVV10 single point, 3 runs (20 atoms): from 17 s (36 k-points, light settings) to 31 s (36 k-points, spin-polarised, light settings) on 4 vCPUs (AMD EPYC), summing to 79 s.", "r²SCAN+rVV10 single point (20 atoms, 5×5×5 k-mesh): 13 s on 16 vCPUs (AMD EPYC).", "r²SCAN+rVV10 relaxation (20 atoms, 36 k-points, 6 steps): 16 s on 16 vCPUs (AMD EPYC).", "r²SCAN+rVV10 single point with band energies, 3 runs (20 atoms, 48 k-points): from 18 s (bands at 17 k-points) to 28 s (bands at 54 k-points) on 16 vCPUs (AMD EPYC), summing to 66 s.", "Together these used 32 vCPU-minutes."]}}